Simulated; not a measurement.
{"formula": "YPt2Cu", "space_group": "P4/mmm", "property": "Bader charges", "method": {"name": "r²SCAN, with Bader's analysis of the density", "program": "our DFT code", "known_error": "In our tests on over 100 crystals, our DFT code's and VASP's mean charges of an element differed by 0.01 e in the median, and by about 0.3 e at most, in perchlorates, where our DFT code's match a calculation with all the electrons."}, "notes": ["A Bader charge is not an oxidation state: in a salt it's usually smaller, and in an alloy it also counts how the atoms share the space.", "Our own script averages the atoms' charges, and gives any maximum of the density on a bond between two like atoms of a non-metal or metalloid to those atoms.", "Electrons between the atoms, as in an electride, count as an atom's unless the density has a maximum there.", "The values leave out spin–orbit coupling."], "values": {"mean_charges_e": {"Y": 1.76, "Pt": -0.92, "Cu": 0.08}, "mean_basin_volumes_Å3": {"Y": 12.5, "Pt": 20.7, "Cu": 12.9}}, "structure": {"cell": {"a": 4.122, "c": 3.928}, "sites": [["Y", "1a", 0, 0, 0], ["Pt", "2e", 0, 0.5, 0.5], ["Cu", "1c", 0.5, 0.5, 0]], "relaxed_in": "r²SCAN", "starting_structure": "a calculated one from the Alexandria database"}, "ground_state": {"method": "r²SCAN", "program": "our DFT code", "energy_above_hull_meV_per_atom": 63, "magnetic_order": "none"}, "run_times": {"this_property": ["Our DFT code, r²SCAN single point with Bader charges (4 atoms, 3,168 k-points): 35 s on 4 vCPUs (Intel Xeon)."]}}